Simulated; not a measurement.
{"formula": "C16H24CoN6O12", "space_group": "P-1", "property": "magnetic ordering temperature, exchange couplings and magnons", "method": {"name": "r²SCAN+rVV10 fit to collinear orders' energies, with a classical Monte Carlo", "program": "The DFT code and UppASD 6.0.2", "known_error": "On insulators in our tests, it came within a quarter of the measured ordering temperature for 8 of 17, and was mostly too high."}, "notes": ["These values belong to the calculated collinear order, which may well not be the real one, and another order would have others.", "The couplings are from the energies of collinear orders, with the relaxed crystal held. 12 runs were made, in cells of up to 118 atoms. The k-meshes have 12 points.", "The model leaves out anisotropy, which can hold a collinear order against a small gain.", "The Curie–Weiss temperature is much rougher than an ordering temperature, and can have the wrong sign where couplings compete.", "A coupling's neighbours are the number of such pairs that an atom of its first site has, on average.", "With the same couplings, quantum spins S would have mean-field and Curie–Weiss temperatures (S + 1)/S times as large as these classical ones.", "The remaining notes are on the crystal's structure and ground state.", "Without a U, the gap in r²SCAN+rVV10 of a compound with moments on an open d shell can be several times too narrow.", "r²SCAN+rVV10 can choose the wrong magnetic order, or give one to a crystal that really has none."], "caution": "Some of these results are doubtful; see the notes after them.", "values": {"curie_temperature_K": null, "mean_field_temperature_K": null, "curie_weiss_temperature_K": -0.12, "model_keeps_the_order": false, "magnon_bandwidth_meV": null, "mean_spins_with_what_they_induce_μB": {"Co": 3.0}, "chief_couplings": [{"pair": "Co–Co", "distance_Å": 6.74, "neighbours": 2, "J_meV": -0.01}, {"pair": "Co–Co", "distance_Å": 9.16, "neighbours": 2, "J_meV": 0.0}]}, "structure": {"cell": {"a": 6.742, "b": 8.709, "c": 9.162, "alpha": 86.03, "beta": 76.21, "gamma": 90.68}, "sites": [["N", "2i", 0.1722, 0.0039, 0.1589], ["N", "2i", 0.3233, 0.4585, 0.2161], ["N", "2i", 0.3673, 1, 0.3197], ["H", "2i", 0.019, 0.5228, 0.2692], ["H", "2i", 0.0997, 0.7479, 0.5442], ["H", "2i", 0.103, 0.4408, 0.0921], ["H", "2i", 0.1769, 0.6327, 0.1153], ["H", "2i", 0.2079, 0.1946, 0.7794], ["H", "2i", 0.2449, 0.2497, 0.9349], ["H", "2i", 0.2535, 0.504, 0.4435], ["H", "2i", 0.4032, 0.6499, 0.3194], ["H", "2i", 0.4434, 0.874, 0.1203], ["H", "2i", 0.4169, 0.6661, 0.8218], ["H", "2i", 0.4844, 0.9687, 0.3689], ["H", "2i", 0.484, 0.5261, 0.6384], ["Co", "1a", 0, 0, 0], ["C", "2i", 0.0877, 0.0928, 0.2735], ["C", "2i", 0.1062, 0.8367, 0.7315], ["C", "2i", 0.1449, 0.5166, 0.1702], ["C", "2i", 0.183, 0.1688, 0.5175], ["C", "2i", 0.2088, 0.0916, 0.3761], ["C", "2i", 0.3409, 0.9494, 0.1895], ["C", "2i", 0.3771, 0.5255, 0.3424], ["C", "2i", 0.4494, 0.3632, 0.1343], ["O", "2i", 0.03, 0.254, 0.5515], ["O", "2i", 0.1477, 0.1981, 0.8882], ["O", "2i", 0.181, 0.8595, 0.8398], ["O", "2i", 0.195, 0.7543, 0.6232], ["O", "2i", 0.3104, 0.1458, 0.5958], ["O", "2i", 0.4242, 0.3074, 0.0188]], "relaxed_in": "r²SCAN+rVV10", "starting_structure": "a measured one from the Crystallography Open Database"}, "ground_state": {"method": "r²SCAN+rVV10", "program": "dft", "energy_above_hull_meV_per_atom": 147, "magnetic_order": "ferromagnetic", "kind_of_order_is_decided_in_this_method": false}, "notes_on_the_results": {"notes": ["They are fitted to E = −Σ J e·e over pairs of unit vectors, so a positive J favours parallel spins. There are 3 couplings, out to 9.2 Å, which take in those of longer bonds. Of the couplings, 1 is too small to tell from none, and taken as none. The fit misses the energies by 0.00 meV per spin, where those energies span 0.03 meV per spin.", "All of one atom's couplings add up to: Co −0.03 meV.", "Cooled in UppASD, the model ends in a spiral or canted state, 0.03 meV per spin below this order. In that state the Co–Co pairs at 6.74 Å that are parallel in this order have a mean cosine of −1.00, and the Co–Co pairs at 9.16 Å that are parallel in this order have a mean cosine of −1.00.", "In a classical Monte Carlo (UppASD) the cooled state orders at 0.05 K, against 0.12 K in mean field. Since that state isn't the collinear order that was calculated, neither of its temperatures is given as a value. In one direction its order has next to no stiffness, since its layers or chains are hardly coupled or since couplings cancel, and a lone layer or chain of such spins never quite orders. So the Monte Carlo's figure is only an estimate: the temperature at which the order spreads across the finite sample that was simulated, or across one of its layers. Whether and where the real crystal orders would depend on its anisotropy and on quantum fluctuations, which are left out.", "The remaining notes are on the crystal's structure and ground state.", "Its volume ends 9% smaller than in the measured structure from which it began. The calculation leaves out thermal and zero-point expansion.", "The magnetic order is undecided, since the lowest states are too close to rank with confidence."]}, "run_times": {"this_property": ["r²SCAN+rVV10 single point, 12 runs (118 atoms, 12 k-points, spin-polarised): 14 to 32 s each on 16 vCPUs, summing to 4.0 min.", "UppASD, classical Heisenberg Monte Carlo temperature scan with the model's ground state (1 spin and 2 couplings per cell, supercells of some thousands of spins): 42 s on 16 vCPUs (Intel Xeon).", "Together these used 76 vCPU-minutes."]}}